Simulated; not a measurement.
{"formula": "Ca6Au2In", "space_group": "Immm", "property": "relaxed structure and formation energy", "method": {"name": "r²SCAN", "program": "our DFT code", "known_error": "On alloys and other crystals with few anions or none in our tests, it missed measured formation enthalpies by 0.05 eV per atom and volumes by 1.5% on average. Its competing phases and elements may have used any of our builds. Put on one zero, their energies agreed within 0.13 meV per atom in nine of ten, but about one magnetic run in fifty ended in another state."}, "notes": ["A learned potential took the relaxation's first steps, and DFT finished it. No distortion of lower symmetry was looked for, except any that an order of spins or orbitals brings, so the crystal may be unstable against one.", "The values with spin–orbit coupling rest on a further run, with no atom moved and the spins started along c. All the others leave it out. In our tests on six compounds, our DFT code and VASP differed by 0.01 eV per atom on average in the coupling's effect on the formation energy.", "The hull is built from a list of measured and predicted phases of these elements, in the same method. Most of those were relaxed by a learned potential and then loosely by DFT, which in a few left the potential's cell as it was.", "In our tests the cohesive energies of 22 transition metals missed by 0.4 eV per atom on average, and a compound carries its elements' errors in proportion.", "The states at the Fermi level are averaged over about 0.1 eV.", "A label such as Ca1 counts that element's sites, in the structure's order.", "The formation energy is relative to fcc Ca, fcc Au and tetragonal In.", "Our list of phases has no other structure of this formula, so none was compared."], "caution": "Some of these results are doubtful; see the notes after them.", "values": {"formation_energy_eV_per_atom": -0.57, "energy_above_hull_meV_per_atom": 32, "cohesive_energy_eV_per_atom": 2.99, "band_gap_eV": 0.0, "states_at_fermi_level_per_eV_per_atom": 0.64, "unenhanced_sommerfeld_coefficient_mJ_per_K2_per_mol_of_atoms": 1.5, "density_g_per_cm3": 4.5, "volume_Å3_per_atom": 30.69, "magnetic_order": "ferromagnetic", "kind_of_order_is_decided_in_this_method": false, "net_moment_μB_per_formula_unit": 0.09, "formation_energy_with_spin_orbit_eV_per_atom": -0.58, "band_gap_with_spin_orbit_eV": 0.0, "states_at_fermi_level_with_spin_orbit_per_eV_per_atom": 0.63, "dimensions_of_bonding": 3, "is_polar": false, "nearest_neighbours_Å": {"Ca–Au": 2.95, "Au–In": 3.26, "Ca–In": 3.34}, "neighbours": {"Ca1": "2 Au at 3.02 and 3.46 Å, 2 In at 3.34 and 3.47 Å and 9 Ca at 3.75 to 3.91 Å", "Ca2": "3 Au (1 at 2.95 and 2 at 3.15 Å), 1 In at 3.49 Å and 8 Ca at 3.53 to 3.88 Å", "Ca3": "3 Au (2 at 3.10 and 1 at 3.15 Å), 2 In at 3.35 and 3.87 Å and 7 Ca at 3.64 to 3.91 Å", "Au1": "8 Ca (2 at 3.02 and 6 at 3.15 Å) and 1 In at 3.26 Å", "Au2": "8 Ca (2 at 2.95, 4 at 3.10 and 2 at 3.46 Å) and 1 Au at 3.00 Å", "In1": "12 Ca (4 at 3.47, 4 at 3.49 and 4 at 3.87 Å) [icosahedron]", "In2": "2 Au at 3.26 Å and 8 Ca (4 at 3.34 and 4 at 3.35 Å)"}, "lowest_mixture_of_other_formulas": [{"formula": "Ca5Au2In", "space_group": "I4/mcm", "share_of_atoms": 0.556, "formation_energy_eV_per_atom": -0.666, "structure_is_from": "Alexandria"}, {"formula": "Ca5Au2", "space_group": "C2/c", "share_of_atoms": 0.292, "formation_energy_eV_per_atom": -0.573, "structure_is_from": "the Materials Project"}, {"formula": "Ca8In3", "space_group": "P-1", "share_of_atoms": 0.153, "formation_energy_eV_per_atom": -0.423, "structure_is_from": "the Materials Project"}], "energy_above_that_mixture_meV_per_atom": 32}, "structure": {"cell": {"a": 9.651, "b": 10.254, "c": 11.164}, "sites": [["Ca", "8l", 0, 0.3099, 0.2433], ["Ca", "8m", 0.1885, 0, 0.1581], ["Ca", "8n", 0.2909, 0.3226, 0], ["Au", "4g", 0, 0.1823, 0], ["Au", "4i", 0, 0, 0.3657], ["In", "2b", 0, 0.5, 0.5], ["In", "2d", 0.5, 0, 0.5]], "relaxed_in": "r²SCAN", "before_relaxation": {"source": "a calculated one from the Alexandria database", "space_group": "Immm", "cell": {"a": 9.736, "b": 10.158, "c": 11.249}, "sites": [["Ca", "8l", 0, 0.3075, 0.2439], ["Ca", "8m", 0.1927, 0, 0.161], ["Ca", "8n", 0.2897, 0.3197, 0], ["Au", "4g", 0, 0.1763, 0], ["Au", "4i", 0, 0, 0.3662], ["In", "2b", 0, 0.5, 0.5], ["In", "2d", 0.5, 0, 0.5]]}}, "notes_on_the_results": {"notes": ["The relaxed crystal is itself among the listed phases, one from Alexandria.", "The magnetic order is undecided, since no order with opposed spins was tried. DFT often gives a metal weak moments that the real one lacks, so this one's may not be real."]}, "run_times": {"relaxation_and_ground_state": ["The learned potential PET-MAD, first guess at the structure, which DFT may not use (18 atoms): 11 s on 4 vCPUs (AMD EPYC).", "Our DFT code, r²SCAN single point, 2 runs (18 atoms): 52 s (72 k-points, light settings) and 60 s (16 k-points, spin-polarised) on 4 vCPUs.", "Our DFT code, r²SCAN single point, 4 runs (18 atoms): from 15 s (192 k-points) to 99 s (192 k-points, spin-polarised) on 16 vCPUs, summing to 2.9 min.", "Our DFT code, r²SCAN relaxation (18 atoms, 72 k-points, spin-polarised, 5 steps): 89 s on 16 vCPUs (AMD EPYC).", "Our DFT code, r²SCAN single point with band energies (18 atoms, 192 k-points, bands at 90 k-points, spin-polarised): 2.4 min on 16 vCPUs (AMD EPYC).", "Our DFT code, r²SCAN single point with density of states (18 atoms, 32 k-points, 256-point k-mesh for the density of states, spin-polarised): 34 s on 16 vCPUs (AMD EPYC).", "Our DFT code, r²SCAN+SOC single point with density of states (18 atoms, 32 k-points, 256-point k-mesh for the density of states): 3.3 min on 16 vCPUs (Intel Xeon).", "Together these used 3.0 vCPU-hours."]}}